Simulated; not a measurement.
{"formula": "InGa2Sn", "space_group": "Pmmn", "property": "orbital make-up of the electronic states", "method": {"name": "r²SCAN, with Löwdin's projections of the states", "program": "our DFT code", "known_error": "In our tests on 61 crystals, our DFT code and VASP agreed within 0.05 eV on a centre and 1 point on a share nine times in ten, but another choice of orbitals often changes a share by 10 to 60% of itself, and typically moves a centre by 0.1 eV, or by 0.3 for an early metal's d and 0.7 for a metal's p."}, "notes": ["Our DFT code projects the states on free atoms' orbitals, made orthogonal by Löwdin's method, and our own script averages over energy, so counts and shares are approximate.", "A shell's centre is the mean energy of the middle 80% of its filled states, over all its element's atoms, and its marks are the means around their 10% and 90% points. Its count includes its share of the bonds, so a formally empty shell has one too.", "Energies are from the Fermi level, and states are counted down to −17 eV. A shell may have gaps between its marks, so its centre is a mean and needn't be a level. Weight in a distant band can pull a mark far out, and the centre too.", "Densities of states are of both spins, and are converged to about 5%, except beside narrow peaks and in dips. Those at the Fermi level are averaged over about 0.1 eV, so beside a steep edge they take in its tail.", "The rest of the states lies in shells that aren't named, such as most elements' outer s, or in no orbital, as between the atoms.", "These states are calculated without spin–orbit coupling, which would split In 5p and Sn 5p.", "The remaining notes are on the crystal's structure and ground state.", "r²SCAN puts grey tin, the reference for Sn, about 0.1 eV per atom too far below white tin, the metal (against the real difference in Mehl et al., arXiv:2010.07168). So a metal's formation energy can be about 0.1 eV too high for each Sn atom, as our fit to measured intermetallics also finds, with a wide scatter. That changes its energy above the hull only where elemental Sn is a competing phase."], "caution": "The crystal's structure or ground state is in some doubt; see the notes after the results.", "values": {"filled_shells": {"In 5s": {"electrons_per_atom": 1.2, "centre_eV": -4.79, "lower_mark_eV": -8.8, "upper_mark_eV": -1.3}, "In 5p": {"electrons_per_atom": 1.7, "centre_eV": -3.77, "lower_mark_eV": -8.7, "upper_mark_eV": -0.5}, "Ga 4s": {"electrons_per_atom": 1.2, "centre_eV": -5.71, "lower_mark_eV": -9.6, "upper_mark_eV": -1.6}, "Ga 4p": {"electrons_per_atom": 1.9, "centre_eV": -3.68, "lower_mark_eV": -8.7, "upper_mark_eV": -0.5}, "Sn 5s": {"electrons_per_atom": 1.4, "centre_eV": -6.74, "lower_mark_eV": -10.0, "upper_mark_eV": -2.1}, "Sn 5p": {"electrons_per_atom": 2.3, "centre_eV": -3.08, "lower_mark_eV": -7.8, "upper_mark_eV": -0.5}}, "states_at_the_fermi_level_per_eV_per_atom": 0.44, "mean_states_per_eV_per_atom_in_ranges_from_the_fermi_level": {"−1.5 to 0 eV": 0.45, "−0.3 to 0 eV": 0.46, "0 to 0.3 eV": 0.43, "0 to 1.5 eV": 0.42}, "shares_at_the_fermi_level_percent": {"Ga 4p": 39, "Sn 5p": 24, "In 5p": 18, "Ga 4s": 8, "In 5s": 5, "Sn 5s": 4, "the rest": 2}, "states_at_the_fermi_level_per_eV_per_atom_of_its_element": {"In 5s": 0.09, "In 5p": 0.31, "Ga 4s": 0.073, "Ga 4p": 0.34, "Sn 5s": 0.07, "Sn 5p": 0.42}}, "structure": {"origin_choice": 2, "cell": {"a": 3.707, "b": 5.571, "c": 8.883}, "sites": [["In", "2a", 0.25, 0.25, -0.059], ["Ga", "2a", 0.25, 0.25, 0.4093], ["Ga", "2b", 0.25, 0.75, 0.8068], ["Sn", "2b", 0.25, 0.75, 0.3417]], "relaxed_in": "r²SCAN", "starting_structure": "a calculated one from the Alexandria database"}, "ground_state": {"method": "r²SCAN", "program": "our DFT code", "energy_above_hull_meV_per_atom": 116, "magnetic_order": "none"}, "notes_on_the_results": {"notes": ["Within 1.5 eV of the Fermi level the density of states, per eV and atom and averaged over about 0.1 eV, is highest (0.49) at the upper end of that range. Within 1.5 eV of the Fermi level it is lowest (0.39) at +0.80 eV.", "The remaining notes are on the crystal's structure and ground state.", "The crystal's relaxation moved far from the starting structure."]}, "run_times": {"this_property": ["Our DFT code, r²SCAN single point with density of states (8 atoms, 280 k-points, 1,728-point k-mesh for the density of states): 30 s on 16 vCPUs (Intel Xeon)."]}}